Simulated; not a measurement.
{"formula": "Zn2MoO4(TeO3)", "space_group": "P2_1", "property": "point defect", "of": {"defect": "Li on Zn's site", "site": ["Zn", "2a", 0.0233, 0, 0.2616]}, "method": {"name": "HSE06 supercell at one k-point, with the atoms held where r²SCAN left them after a search in PBEsol, and corrected for its size", "program": "VASP 6.6.1, with our DFT code for the band gap and the permittivities, and pydefect 0.10.1 for the correction"}, "notes": ["Charges from +1 to −1 were calculated, in a supercell of 66 atoms whose images lie 9.6 Å apart. There, at one mean-value k-point, away from Γ, VASP relaxed eleven defect structures with PBEsol, and then, with r²SCAN, the best at each charge that the defect held. A relaxation stops, often at its first step in the second functional, once it is predicted to gain under 4 meV more in the first or 8 meV in the second, and that gain is counted. One that runs out of steps may have up to 50 meV left. The size correction (after Kumagai and Oba) uses a static permittivity of 9.0 to 11.9 by axis. Of two sites it is on the one that is lowest at a charge of −1, by 0.11 eV in PBEsol. Its other charges were started only there, and on another site its levels may differ.", "VASP then ran HSE06 on four of the defect's structures and on the perfect cell, with the atoms held. Those are the states that were stable in r²SCAN or might become so, and the hybrid hasn't tested any other charge. The valence-band top is the perfect cell's highest level, moved by r²SCAN's step from its k-point to the true top, and the gap of 4.8 eV is HSE06's by our DFT code. These values leave out spin–orbit coupling, which hardly changes the ground state's gap.", "This Li has no valence electron left to give once the defect's charge is −1, so at +1 the further holes are on the host's atoms. Only the nearest neighbours are listed, so longer bonds may be left out.", "In such a compound of Mo, HSE06's gap may be too wide as well as too narrow, and the levels' depths err with it.", "The remaining notes are on the crystal's structure and ground state.", "In a wide-gap oxide of Ti, V, Nb, Ta, Mo or W, the gap in r²SCAN is typically 0 to 15% below the measured edge of absorption, by our tests."], "values": {"host_band_gap_eV": 4.8, "stable_charges": [1, -1], "transition_levels": [{"charges": "+1/-1", "above_valence_band_eV": 1.34, "below_conduction_band_eV": 3.46}]}, "structure": {"cell": {"a": 5.163, "b": 8.43, "c": 7.267, "beta": 99.53}, "sites": [["Zn", "2a", 0.0233, 0, 0.2616], ["Zn", "2a", 0.4476, 0.176, 0.9859], ["Mo", "2a", 0.4227, 0.67, 0.4832], ["Te", "2a", 0.0141, 0.8886, 0.8574], ["O", "2a", 0.1882, 0.346, 0.954], ["O", "2a", 0.2057, 0.6972, 0.8689], ["O", "2a", 0.2212, 0.5204, 0.5522], ["O", "2a", 0.2454, 0.8484, 0.4473], ["O", "2a", 0.2522, 0.9891, 0.0487], ["O", "2a", 0.2872, 0.1935, 0.3453], ["O", "2a", 0.4966, 0.1096, 0.7337]], "relaxed_in": "r²SCAN", "starting_structure": "a measured one from the Crystallography Open Database"}, "ground_state": {"method": "r²SCAN", "program": "our DFT code", "energy_above_hull_meV_per_atom": 0, "magnetic_order": "none"}, "notes_on_the_results": {"notes": ["As the Fermi level rises through the gap, the defect's charge goes from +1 to −1. (+1/−1) lies 1.34 eV above the valence-band top and 3.46 eV below the conduction-band bottom. It takes more than one electron at once (negative U), and there the charge 0 lies 0.45 eV higher.", "Counting from the valence-band top, the study from r²SCAN's energies, in the same gap, has (+1/−1) at 1.22 eV.", "At a charge of −1, it has 6 O at 2.01 to 2.26 Å, where Zn had 6 O at 2.01 to 2.18 Å. At a charge of +1, it has 5 O at 1.99 to 2.36 Å, where Zn had 6 O at 2.01 to 2.18 Å (of which 1 O is now 2.54 Å away), and lies 0.3 Å off the site, and one O atom has moved 1.4 Å off its site."], "on_the_method": {"known_error": "Only two deep acceptors' levels were checked, which were 0.06 and 0.13 eV deeper than measured."}}, "run_times": {"this_property": ["Our DFT code, r²SCAN single point (22 atoms, 36 k-points): 15 s on 4 vCPUs (AMD EPYC).", "Our DFT code, HSE06 single point with band energies (22 atoms, 20 k-points, bands at 1 k-point): 78 s on 16 vCPUs (AMD EPYC).", "Our DFT code, r²SCAN single point with band energies (22 atoms, 72 k-points, bands at 4 k-points): 12 s on 16 vCPUs (AMD EPYC).", "Our DFT code, r²SCAN DFPT Γ-point phonons, permittivity and Born charges with their ground state (22 atoms, 36 k-points, further k-points of its own for the field's response): 92 s on 16 vCPUs (AMD EPYC).", "pydefect, finite-size charge corrections, 21 runs: 2 to 4 s each on 4 vCPUs (AMD EPYC), summing to 50 s.", "Its runs, timed or not, include those on the perfect crystal, and the semilocal search for the defect's structures."]}}